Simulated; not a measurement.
{"formula": "UTiO5", "space_group": "C2/c", "property": "refractive index and optical absorption", "method": {"name": "r²SCAN by independent particles, moved to HSE06's gap, without excitons, local fields, phonons or spin–orbit coupling", "program": "dft", "known_error": "In our tests on 54 crystals with direct gaps over 1.2 eV, it missed the refractive index measured below the gap by 3% on average, while Abbe numbers were about a quarter too high, and absorption near the edge was often only half the measured."}, "notes": ["The onsets share the error of HSE06's gap. In our three tests on gaps that end in an empty f level, HSE06 without spin–orbit coupling lay 0 to 1.1 eV above the measured optical gap.", "Coordinates of k are in the reciprocal axes of the conventional cell.", "The remaining notes are on the crystal's structure and ground state.", "Where empty 5f levels set the gap, that in r²SCAN can be far narrower than a hybrid functional's, and we haven't tested it against measurement.", "With spin–orbit coupling a gap in r²SCAN is usually too narrow, so it needn't be nearer the real one than the gap without."], "caution": "Some of these results are doubtful; see the notes after them.", "values": {"refractive_index_at_long_wavelengths": 2.32, "electronic_permittivity": 5.38, "refractive_index_at_589_nm": 2.43, "refractive_index_at_589_nm_by_polarisation": {"perpendicular to the bc plane": 2.36, "along b": 2.44, "along c": 2.49}, "birefringence_at_long_wavelengths": 0.072, "birefringence_at_589_nm": 0.132, "abbe_number": 15, "onset_of_direct_absorption_at_1_per_μm_eV": 3.61, "onset_above_band_gap_eV": 0.08, "onset_of_direct_absorption_at_10_per_μm_eV": 3.76, "direct_absorption_at_589_nm_per_μm": 0, "efficiency_of_an_ideal_solar_cell_0.5_μm_thick_by_direct_absorption_percent": 0.9}, "structure": {"cell": {"a": 8.607, "b": 6.317, "c": 7.375, "beta": 114.97}, "sites": [["U", "4e", 0, 0.4532, 0.25], ["Ti", "4a", 0, 0, 0], ["O", "4e", 0, 0.077, 0.25], ["O", "8f", 0.013, 0.2992, 0.9667], ["O", "8f", 0.2408, 0.4636, 0.3666]], "relaxed_in": "r²SCAN", "starting_structure": "a guess, made by putting other elements into another crystal's structure, and relaxing or resizing it with learned potentials"}, "ground_state": {"method": "r²SCAN", "program": "dft", "energy_above_hull_meV_per_atom": 0, "magnetic_order": "none"}, "notes_on_the_results": {"notes": ["Every transition is moved up by 1.37 eV, which makes the least direct gap 3.54 eV, as in HSE06. That is also its band gap, to within 0.02 eV.", "The transition across r²SCAN's least direct gap, at a point near k = (0, 0.65, 0), is weak: its Kane energy 2|p|²/m is 0.05 eV, as a mean over polarisations. That is summed over the 2 transitions within about 0.03 eV of the lowest. The first transition at that point whose mean Kane energy is 1 eV or more lies 2.62 eV higher.", "Some polarisation reaches 1 per μm at 3.56 eV, and at 3.79 eV all of them do, a spread of 0.22 eV. The first polarisation lies at 3° from c and the last perpendicular to the bc plane, 86° apart.", "Up to 11 eV, the mean ε₂, smoothed by 0.1 eV, has peaks of 6.5 at 4.3 eV, 6.9 at 5.4 eV and 3.5 at 9.4 eV.", "With an empty 5f shell, the real absorption can begin far under HSE06's gap. UO₃'s begins about 1 eV under it (Wei et al., Chem. Sci. 16, 6744, 2025), and uranyl salts absorb from 2.5 eV (Skrodzki et al., Sci. Rep. 8, 11629, 2018), though our HSE06 gives UO₂F₂ a gap of 5.0 eV. If p, d or f levels of uranium form a band edge, spin–orbit coupling mixes them, which can brighten a weak or forbidden transition, though not one that parity forbids, and can shrink the spread between polarisations. r²SCAN misplaces the f levels of uranium, so the transitions from or to them are unreliable.", "Spin–orbit coupling, which is left out, narrows the least direct gap by 0.36 eV, and may move the onsets by as much. A solar cell's efficiency could be far from this one."]}, "run_times": {"this_property": ["HSE06 single point with band energies (14 atoms, 63 k-points, bands at 8 k-points): 2.2 min on 16 vCPUs (Intel Xeon).", "r²SCAN single point with independent-particle optics (14 atoms, 120 k-points, 60-point k-mesh for the optics, 131 bands, k·p interpolation between the k-points): 94 s on 4 vCPUs (Intel Xeon).", "r²SCAN single point with independent-particle optics (14 atoms, 120 k-points, 1 k-point for the optics, 55 empty bands): 38 s on 4 vCPUs (Intel Xeon).", "Together these used 44 vCPU-minutes."]}}